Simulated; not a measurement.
{"property": "formation energy and charge levels of a defect in a 2D semiconductor or insulator", "host": "monolayer WS₂ (2H)", "formula": "WS2", "defect": "Zn on a site of W", "symbol": "Zn_W", "series": ["Atoms on a site of W, in monolayer WS₂, with what is put in changing", "Monolayers with Zn on the site of a cation, with the host changing"], "method": "Plane-wave PAW DFT in our DFT code, on a free-standing monolayer that repeats only in its plane, with no symmetry and no vibrations. r²SCAN+rVV10 made 73 rough relaxations in a cell of 48 sites at one k-point, from different sites, remade bonds, random moves and net spins, and from the lowest neutral shapes among 120 relaxations in the learned potential PET-MAD and in another. r²SCAN+rVV10 relaxed the lowest few at each charge in the main cell of 108 sites at Γ, and HSE06, which has no dispersion here, relaxed the lowest few of those, and each charge's shape at the next. r²SCAN+rVV10 also tried HSE06's lowest. rev-vdW-DF2 relaxed only r²SCAN+rVV10's lowest, or failing that HSE06's. Each of these three functionals has its own lattice, which is held. Forces were brought under 0.025 eV/Å. The charges from −2 to +2 were tried. The screened hybrid is a single point on HSE06's structure. It is r²SCAN with a share of exact exchange that follows the sheet's calculated screening, from 7% at short range to 100% at long range. Spin–orbit coupling is only in the values that name it, which are single points with any moment along the normal. Each listed charge's lowest state in the main cell was tested by our DFT code's search for lower electronic states. A charged cell is corrected to a lone defect by our own form of the dielectric-slab correction (after Komsa and others, Phys. Rev. X 4, 031044), with r²SCAN+rVV10's static polarisabilities and the far atoms' potentials.", "lab_check_and_known_error": "This kind missed its lab check for levels, sites and ionisation energies, and passed it for the type of doping. The levels were measured by tunnelling in Mo and W dichalcogenides on substrates, while these sheets are free, and are themselves uncertain by 0.1 to 0.35 eV. With spin–orbit shifts added, HSE06's one-electron levels missed 21 measured depths by 0.30 eV on average (14% of the gap, against a mark of 10%), mostly by being shallower, and ordered 87% of clearly different pairs rightly. Its charge transition levels missed 12 by 0.29 eV (15%), the screened hybrid's by 0.27 (14%), and both ordered only 55% rightly. HSE06 had the measured type of doping in 24 of 26 cases, and the site, shape or spin in 10 of 14, some of them measured on thicker crystals, and two hosts' ionisation energies missed by 3% on average. Before doubtful measurements were set aside those were 25 of 29, 10 of 15 and, for three hosts, 6%. No formation energy was checked against a measurement. In r²SCAN+rVV10, and mostly in Mo and W dichalcogenides, a cell about twice as large moved formation energies and levels by 0.02 eV on average (under 1% of the mean energy or gap), though a shallow carrier's can move by 0.2. In that functional VASP repeated 49 formation energies to 0.02 eV on average (0.7% of their mean size), and 99 levels to under 0.01 eV (0.3% of the gap). In 59 cases from across this kind, a search with three times the starts found an HSE06 state that was over 0.1 eV lower (4% of a typical gap) at 10 of 195 charges, by up to 0.85 eV, though at none in a Mo or W dichalcogenide.", "definitions": "A defect counts as named while its guests stay near their sites and no other atom leaves its own by most of a bond. Other defects of the same atoms, such as swaps, weren't searched in full. Charge transition levels are thermodynamic, between the lowest shapes and spins found at each charge, and include the weakly screened energy of charging a sheet in vacuum. Of the band gaps, only the screened hybrid's and G₀W₀'s have that energy too, so a level just beyond another method's edge (a negative depth) can be inside a free sheet's gap. The screened hybrid's depths can be a few tenths of an eV too large, as its gap is mostly wider than G₀W₀'s and lacks spin–orbit coupling. A substrate or a dielectric would narrow the gap, and make donors and acceptors shallower. A carrier spreads over the cell if its mean weight on the outer half of the atoms is over 60% of that on all. A charge that is only such a carrier isn't counted, and a method that doesn't hold a charge has no value for its levels. A defect that is positive at mid-gap acts as a donor, and one that is negative as an acceptor, while a neutral one may still be a deep trap. There two charges are given where a level lies within 0.1 eV, and a neutral defect's spread carrier counts as given up. The screening length is 2π times the in-plane polarisability. One-electron levels are Kohn–Sham eigenvalues above that method's valence band, aligned by the far atoms with no charge correction. They're among the ten bands on either side of the last filled one, less those that spread over the cell. Without spin or spin–orbit coupling each holds two electrons. HSE06's solid reservoirs have r²SCAN+rVV10's cells, which are scaled to its own minimum unless they hold layers, chains or molecules. In a limit that is rich in one of the host's elements, the monolayer sets the other's, and no further compound is considered. A method in which the monolayer is unstable against its elements has no such limits. Heights count from the bent sheet, and nearest atoms are in Å from the defect's middle, with z along the normal. Moments are Hirshfeld's. A small v is a vacancy.", "notes": ["Zn_W(0) is counted, in r²SCAN+rVV10 and the runs that start from it, with a net spin of 2 μB (but nearer 0 with spin–orbit coupling, where it's free).", "Zn_W(0) has another spin within 0.05 eV in HSE06, so its spin is undecided.", "Zn_W(0) has opposed moments in HSE06, which favours them, so it may be a broken-symmetry stand-in for the true spin state. Its largest moment is 0.3 μB there, and 0.3 in r²SCAN+rVV10.", "Zn_W(-1) has another spin within 0.05 eV in HSE06, so its spin is undecided.", "Zn_W(-1) ended with other moments in r²SCAN+rVV10 with spin–orbit coupling than it started with.", "Zn_W(-2) has another spin within 0.05 eV in HSE06, so its spin is undecided.", "Zn_W(-2) has opposed moments in HSE06, which favours them, so it may be a broken-symmetry stand-in for the true spin state. Its largest moment is 0.4 μB there, and 0.3 in r²SCAN+rVV10.", "In HSE06 the level to the charge +2 lies well inside the valence band, and isn't listed."], "host_values": {"lattice_constants_Å": {"HSE06": [3.159], "r²SCAN+rVV10": [3.17], "rev-vdW-DF2": [3.173]}, "bonds_in_HSE06_Å": {"W–S": [2.4]}, "band_gap_eV": {"HSE06": 2.36, "screened hybrid": 2.93, "r²SCAN+rVV10": 1.97, "rev-vdW-DF2": 1.86, "r²SCAN+rVV10 with spin–orbit coupling": 1.71, "G₀W₀ from r²SCAN, on HSE06's structure": 2.7}, "valence_band_from_the_vacuum_eV": {"HSE06": -6.11, "screened hybrid": -6.43, "r²SCAN+rVV10": -5.95, "rev-vdW-DF2": -5.93, "r²SCAN+rVV10 with spin–orbit coupling": -5.72}, "static_screening_length_in_r²SCAN+rVV10_Å": 37.7, "formation_energy_eV_per_formula_unit": {"HSE06": -2.74, "r²SCAN+rVV10": -2.55, "rev-vdW-DF2": -2.49}}, "formation_energy_when_neutral_eV": {"caution": "Some of these results are doubtful; see the notes after them.", "from hcp Zn and bcc W": {"HSE06": 5.48, "r²SCAN+rVV10": 5.06, "rev-vdW-DF2": 5.09}, "on the two limits": "They are lower bounds, since a guest's own compounds with the host's elements may form first, which can raise them by several eV.", "W-rich, with Zn from hcp Zn": {"HSE06": 5.48, "r²SCAN+rVV10": 5.06, "rev-vdW-DF2": 5.09}, "S-rich, with Zn from hcp Zn": {"HSE06": 2.74, "r²SCAN+rVV10": 2.51, "rev-vdW-DF2": 2.6}, "notes_on_the_results": {"caution": ["At the charge 0, r²SCAN+rVV10 has another shape or spin than HSE06, and rev-vdW-DF2 starts from that."]}}, "charge_with_the_Fermi_level_at_mid_gap": {"HSE06": "0 or -1", "screened hybrid": "0 or -1", "r²SCAN+rVV10": "0 or -1", "rev-vdW-DF2": "0"}, "charges_stable_within_the_gap": {"HSE06": [1, 0, -1], "screened hybrid": [1, 0, -1, -2]}, "charge_transition_levels": [{"transition": "(+1/0)", "caution": "Some of these results are doubtful; see the notes after them.", "from_the_vacuum_eV": {"HSE06": -5.86, "screened hybrid": -5.87, "r²SCAN+rVV10": -5.84, "rev-vdW-DF2": -5.86, "r²SCAN+rVV10 with spin–orbit coupling": -5.8}, "above_the_valence_band_eV": {"HSE06": 0.26, "screened hybrid": 0.56, "r²SCAN+rVV10": 0.12, "rev-vdW-DF2": 0.07, "r²SCAN+rVV10 with spin–orbit coupling": -0.08}, "below_the_conduction_band_eV": {"HSE06": 2.11, "screened hybrid": 2.37, "r²SCAN+rVV10": 1.86, "rev-vdW-DF2": 1.79, "r²SCAN+rVV10 with spin–orbit coupling": 1.79}, "notes_on_the_results": {"caution": ["At the charge 0, r²SCAN+rVV10 has another shape or spin than HSE06, and rev-vdW-DF2 starts from that."]}}, {"transition": "(0/-1)", "caution": "Some of these results are doubtful; see the notes after them.", "from_the_vacuum_eV": {"HSE06": -4.88, "screened hybrid": -4.9, "r²SCAN+rVV10": -4.88, "rev-vdW-DF2": -4.84, "r²SCAN+rVV10 with spin–orbit coupling": -4.83}, "above_the_valence_band_eV": {"HSE06": 1.23, "screened hybrid": 1.53, "r²SCAN+rVV10": 1.08, "rev-vdW-DF2": 1.09, "r²SCAN+rVV10 with spin–orbit coupling": 0.89}, "below_the_conduction_band_eV": {"HSE06": 1.13, "screened hybrid": 1.4, "r²SCAN+rVV10": 0.9, "rev-vdW-DF2": 0.77, "r²SCAN+rVV10 with spin–orbit coupling": 0.82}, "notes_on_the_results": {"caution": ["At the charge 0, r²SCAN+rVV10 has another shape or spin than HSE06, and rev-vdW-DF2 starts from that."]}}, {"transition": "(-1/-2)", "from_the_vacuum_eV": {"HSE06": -3.72, "screened hybrid": -3.73, "r²SCAN+rVV10": -3.76, "rev-vdW-DF2": -3.9, "r²SCAN+rVV10 with spin–orbit coupling": -3.76}, "above_the_valence_band_eV": {"HSE06": 2.39, "screened hybrid": 2.7, "r²SCAN+rVV10": 2.19, "rev-vdW-DF2": 2.03, "r²SCAN+rVV10 with spin–orbit coupling": 1.97}, "below_the_conduction_band_eV": {"HSE06": -0.03, "screened hybrid": 0.23, "r²SCAN+rVV10": -0.22, "rev-vdW-DF2": -0.16, "r²SCAN+rVV10 with spin–orbit coupling": -0.25}}], "agreement_of_the_methods": "HSE06, r²SCAN+rVV10 and rev-vdW-DF2 agree on the sign of the formation energy from the elements, and span 0.42 eV, or 8% of the largest. HSE06, screened hybrid, r²SCAN+rVV10 and rev-vdW-DF2 agree on its charge at mid-gap, though a level lies close to there. From the vacuum, the 4 functionals' (+1/0) levels span 0.03 eV, or 1% of HSE06's gap. From the vacuum, the 4 functionals' (0/-1) levels span 0.06 eV, or 3% of HSE06's gap. From the vacuum, the 4 functionals' (-1/-2) levels span 0.18 eV, or 8% of HSE06's gap.", "states": [{"charge": 1, "method": "HSE06", "net_spin_μB": 1, "structure": "One Zn lies on a site of W, with 6 S at 2.49 (×4) and 2.52 (×2) Å and 6 W at 3.22 (×2) and 3.25 (×4) Å.", "largest_moments_μB": ["W 0.30", "W 0.30", "W 0.06", "W 0.06"], "Bader_charges_e": ["Zn +0.98"], "one_electron_levels_in_the_gap_eV": {"HSE06": ["0.23: up, filled, 62% on W, 36% on S", "0.83: up, empty, 58% on W, 39% on S", "1.04: up, empty, 61% on W, 34% on S", "0.86: down, empty, 58% on W, 39% on S", "0.93: down, empty, 60% on W, 36% on S", "1.35: down, empty, 63% on W, 33% on S"], "r²SCAN+rVV10 with spin–orbit coupling": ["0.04: filled", "0.33 (×2): empty", "0.46: empty", "0.50: empty", "0.69: empty", "1.59: empty"]}, "charge_correction_eV": 0.74, "nearest_atoms": ["Zn 0.00 0.00 -0.01", "S 1.69 -0.95 1.56", "S 0.02 1.94 1.56", "S 0.02 1.94 -1.56", "S 1.69 -0.95 -1.56", "S -1.71 -0.99 -1.57", "S -1.71 -0.99 1.57", "W -1.53 2.83 0.00", "W 1.69 -2.74 0.00", "W 3.25 0.00 0.00", "W 1.62 2.81 0.00", "W -3.24 -0.06 0.00", "W -1.68 -2.78 0.00"]}, {"charge": 0, "method": "HSE06", "net_spin_μB": 0, "structure": "One Zn lies on a site of W, with 6 S at 2.47 (×2) and 2.50 (×4) Å and 6 W at 3.21 (×2), 3.23 (×2) and 3.25 (×2) Å.", "largest_moments_μB": ["W -0.33", "W 0.33", "W 0.26", "W -0.26"], "Bader_charges_e": ["Zn +1.00"], "one_electron_levels_in_the_gap_eV": {"HSE06": ["0.39: up, filled, 60% on W, 38% on S", "1.12: up, empty, 58% on W, 39% on S", "1.42: up, empty, 62% on W, 34% on S", "0.39: down, filled, 60% on W, 38% on S", "1.12: down, empty, 58% on W, 39% on S", "1.42: down, empty, 62% on W, 34% on S"], "r²SCAN+rVV10 with spin–orbit coupling": ["0.26 (×2): filled", "0.57 (×2): empty", "0.79 (×2): empty"]}, "nearest_atoms": ["Zn 0.00 0.00 -0.01", "S 1.66 -0.96 1.56", "S 1.66 -0.96 -1.56", "S 0.03 1.96 -1.57", "S -1.68 -1.00 -1.57", "S -1.68 -1.00 1.57", "S 0.03 1.96 1.57", "W 1.64 -2.78 0.00", "W 3.23 -0.03 0.00", "W -3.21 -0.11 0.00", "W -1.51 2.84 0.00", "W -1.62 -2.82 0.00", "W 1.63 2.81 0.00"], "next_states_found": [{"higher_by_eV": {"HSE06": 0.0}, "net_spin_μB": 2, "structure": "One Zn lies on a site of W, with 6 S at 2.48 (×2) and 2.50 (×4) Å and 6 W at 3.22 (×4) and 3.25 (×2) Å."}]}, {"charge": -1, "method": "HSE06", "net_spin_μB": 3, "structure": "One Zn lies on a site of W, with 6 S at 2.48 Å and 6 W at 3.23 Å.", "largest_moments_μB": ["W 0.35", "W 0.35", "W 0.35", "W 0.35", "W 0.35", "W 0.35", "Zn 0.09"], "Bader_charges_e": ["Zn +1.01"], "one_electron_levels_in_the_gap_eV": {"HSE06": ["0.49 (×2): up, filled, 58% on W, 40% on S", "0.70: up, filled, 61% on W, 35% on S, 5% on Zn", "0.06 (×2): down, filled, 88% on S, 6% on W, 6% on Zn", "1.51 (×2): down, empty, 59% on W, 38% on S", "1.84: down, empty, 64% on W, 32% on S"], "r²SCAN+rVV10 with spin–orbit coupling": ["0.33: filled", "0.43: filled", "0.50: filled", "0.85: empty", "0.94: empty", "1.08: empty"]}, "charge_correction_eV": 0.82, "nearest_atoms": ["Zn 0.00 0.00 -0.01", "S 0.00 1.93 -1.56", "S 1.67 -0.96 1.56", "S 1.67 -0.96 -1.57", "S -1.67 -0.96 1.56", "S 0.00 1.93 1.56", "S -1.67 -0.96 -1.56", "W 3.23 -0.04 0.00", "W -1.58 2.82 0.00", "W 1.65 -2.78 0.00", "W 1.58 2.82 0.00", "W -3.23 -0.04 0.00", "W -1.65 -2.78 0.00"], "next_states_found": [{"higher_by_eV": {"HSE06": 0.0}, "net_spin_μB": 1, "structure": "One Zn lies on a site of W, with 6 S at 2.49 Å and 6 W at 3.23 (×4) and 3.24 (×2) Å."}]}, {"charge": -2, "method": "HSE06", "net_spin_μB": 0, "structure": "One Zn lies on a site of W, with 6 S at 2.47 (×4) and 2.51 (×2) Å and 6 W at 3.21 (×4) and 3.26 (×2) Å.", "largest_moments_μB": ["W 0.36", "W -0.36", "W -0.22", "W 0.22", "W 0.12", "W -0.11"], "Bader_charges_e": ["Zn +1.03"], "one_electron_levels_in_the_gap_eV": {"HSE06": ["0.11: up, filled, 88% on S, 6% on W, 5% on Zn", "0.18: up, filled, 88% on S, 6% on W, 6% on Zn", "0.82: up, filled, 56% on W, 41% on S", "0.99: up, filled, 59% on W, 37% on S", "1.78: up, empty, 61% on W, 35% on S", "0.11: down, filled, 88% on S, 6% on W, 5% on Zn", "0.18: down, filled, 88% on S, 6% on W, 6% on Zn", "0.82: down, filled, 56% on W, 41% on S", "0.99: down, filled, 59% on W, 37% on S", "1.78: down, empty, 61% on W, 35% on S"], "r²SCAN+rVV10 with spin–orbit coupling": ["0.06 (×2): filled", "0.11 (×2): filled", "0.61 (×2): filled", "0.76: filled", "0.82: filled", "1.13: empty", "1.18: empty"]}, "charge_correction_eV": 3.22, "nearest_atoms": ["Zn 0.00 0.00 0.00", "S -0.02 1.92 -1.56", "S 1.65 -0.97 1.56", "S 1.65 -0.97 -1.56", "S -0.02 1.92 1.56", "S -1.71 -0.99 1.56", "S -1.71 -0.99 -1.56", "W 3.21 0.00 0.00", "W 1.60 2.78 0.00", "W -1.58 2.81 0.00", "W 1.64 -2.77 0.00", "W -3.26 -0.06 0.00", "W -1.68 -2.79 0.00"], "next_states_found": [{"higher_by_eV": {"HSE06": 0.02}, "net_spin_μB": 2, "structure": "One Zn lies on a site of W, with 6 S at 2.47 (×4) and 2.51 (×2) Å and 6 W at 3.22 (×4) and 3.25 (×2) Å."}]}], "lowest_neutral_shapes_of_the_search": [{"method": "r²SCAN+rVV10, roughly, in the small cell", "above_the_lowest_eV": 0.0, "net_spin_μB": 2, "structure": "One Zn lies on a site of W, with 6 S at 2.49 (×5) and 2.51 Å and 6 W at 3.22 (×3) and 3.23 (×3) Å."}, {"method": "r²SCAN+rVV10, roughly, in the small cell", "above_the_lowest_eV": 1.65, "net_spin_μB": 0, "structure": "One Zn lies 0.61 Å sideways from a site of W, with 6 S at 2.38 (×4) and 2.47 (×2) Å and 4 W at 2.75 (×2), 3.33 and 3.36 Å. Of the host's atoms, these have drawn together: S–S from 3.13 to 2.14 Å."}], "run_times": ["r²SCAN+rVV10 single point in our DFT code (48 atoms): 13 s on 4 vCPUs (AMD EPYC).", "r²SCAN+rVV10 rough relaxations of the search, up to eight in turn, in our DFT code, 20 runs (48 atoms): 55 to 781 s each on 4 vCPUs (AMD EPYC, Intel Xeon).", "relaxations with a learned potential, and not DFT (48 atoms): 3 s on one shared H100.", "relaxations with the learned potential PET-MAD, and not DFT (48 atoms): 155 s on 16 vCPUs (AMD EPYC).", "r²SCAN+rVV10 single point in our DFT code, 7 runs (108 atoms): 21 to 187 s each on 16 vCPUs (AMD EPYC, Intel Xeon).", "r²SCAN+rVV10 relaxation in our DFT code, 13 runs (108 atoms): 53 to 132 s each on 16 vCPUs (AMD EPYC, Intel Xeon).", "HSE06 single point in our DFT code (108 atoms): 15 s on one H200.", "HSE06 relaxation in our DFT code, 11 runs (108 atoms): 12 to 18 s each on one H200.", "HSE06 search for a lower electronic state in our DFT code, 4 runs (108 atoms): 30 to 35 s each on one H200.", "r²SCAN+rVV10 search for a lower electronic state in our DFT code, 7 runs (108 atoms): 162 to 2,454 s each on 16 vCPUs (AMD EPYC, Intel Xeon).", "screened hybrid single point in our DFT code (108 atoms): 20 s on one H200.", "screened hybrid single point with a search for a lower electronic state in our DFT code, 4 runs (108 atoms): 33 to 78 s each on one H200.", "rev-vdW-DF2 single point in our DFT code (108 atoms): 19 s on 16 vCPUs (AMD EPYC).", "rev-vdW-DF2 relaxation with a search for a lower electronic state in our DFT code, 5 runs (108 atoms): 82 to 423 s each on 16 vCPUs (AMD EPYC, Intel Xeon).", "r²SCAN+rVV10 spin–orbit single point in our DFT code (108 atoms): 9 s on one H200.", "r²SCAN+rVV10 spin–orbit single point with a search for a lower electronic state in our DFT code, 4 runs (108 atoms): 14 to 58 s each on one H200.", "HSE06 search for a lower electronic state in our DFT code (108 atoms): 31 s on one H100.", "screened hybrid single point with a search for a lower electronic state in our DFT code (108 atoms): 73 s on one H100.", "r²SCAN+rVV10 spin–orbit single point with a search for a lower electronic state in our DFT code (108 atoms): 42 s on one H100."]}